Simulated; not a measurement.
{"formula": "Ba3AsOCl", "space_group": "P2_1/m", "property": "orbital make-up of the electronic states", "method": {"name": "r²SCAN+rVV10, with Löwdin's projections of the states", "program": "our DFT code", "known_error": "In our tests on 61 crystals, our DFT code and VASP agreed within 0.05 eV on a centre and 1 point on a share nine times in ten, but another choice of orbitals often changes a share by 10 to 60% of itself, and typically moves a centre by 0.1 eV, or by 0.3 for an early metal's d and 0.7 for a metal's p."}, "notes": ["Our DFT code projects the states on free atoms' orbitals, made orthogonal by Löwdin's method, and our own script averages over energy, so counts and shares are approximate.", "A shell's centre is the mean energy of the middle 80% of its filled states, over all its element's atoms, and its marks are the means around their 10% and 90% points. Its count includes its share of the bonds, so a formally empty shell has one too.", "What a shell has below the lowest energy that is counted, as in the 2s bands of N, O and F, is left out, so its count can be short.", "Energies are from the valence-band top, and states are counted down to −12 eV, or −17 for Ba 5p and As 4s. A shell may have gaps between its marks, so its centre is a mean and needn't be a level. Weight in a distant band can pull a mark far out, and the centre too.", "The shares of the highest filled and the lowest empty state are means over any states that are degenerate with them. Those within 0.3 eV can differ, since a flatter band nearby can outweigh that state.", "The rest of the states lies in shells that aren't named, such as most elements' outer s, or in no orbital, as between the atoms. Most metals' empty p shells aren't projected on, so their neighbours' counts and shares take in part of that weight.", "The empty d shell of Ba is projected on for the shares, and not for the counts.", "The d shell of Ba is wide enough to take in part of the neighbours' states, so its weight in the filled states can be too high.", "These states are calculated without spin–orbit coupling, which would split Ba 5p.", "The remaining notes are on the crystal's structure and ground state.", "The gap in r²SCAN+rVV10 is typically 20 to 30% too narrow, by our tests."], "structure": {"cell": {"a": 7.989, "b": 4.587, "c": 10.469, "beta": 98.47}, "sites": [["Ba", "2e", -0.017, 0.25, 0.3279], ["Ba", "2e", 0.3098, 0.25, 0.9432], ["Ba", "2e", 0.4786, 0.25, 0.3251], ["As", "2e", 0.2518, 0.25, 0.585], ["O", "2e", 0.5713, 0.25, 0.1105], ["Cl", "2e", 0.8498, 0.25, 0.8471]], "relaxed_in": "r²SCAN+rVV10", "starting_structure": "a calculated one from the Alexandria database"}, "values": {"filled_shells": {"Ba 5p": {"electrons_per_atom": 5.9, "centre_eV": -12.71, "lower_mark_eV": -13.3, "upper_mark_eV": -11.8}, "As 4s": {"electrons_per_atom": 1.8, "centre_eV": -8.43, "lower_mark_eV": -10.0, "upper_mark_eV": -8.4}, "As 4p": {"electrons_per_atom": 4.9, "centre_eV": -0.5, "lower_mark_eV": -0.9, "upper_mark_eV": -0.2}, "O 2p": {"electrons_per_atom": 5.3, "centre_eV": -2.11, "lower_mark_eV": -2.4, "upper_mark_eV": -1.8}, "Cl 3p": {"electrons_per_atom": 5.7, "centre_eV": -4.52, "lower_mark_eV": -4.8, "upper_mark_eV": -4.3}}, "shares_within_0.3_eV_of_the_valence_band_top_percent": {"As 4p": 68, "Ba 5d": 24, "O 2p": 2, "Cl 3p": 1, "the rest": 6}, "shares_within_0.3_eV_of_the_conduction_band_bottom_percent": {"Ba 5d": 86, "As 4p": 3, "Cl 3p": 1, "O 2p": 1, "the rest": 9}, "shares_of_the_highest_filled_state_percent": {"As 4p": 70, "Ba 5d": 26, "Cl 3p": 1, "the rest": 3}, "shares_of_the_lowest_empty_state_percent": {"Ba 5d": 88, "As 4p": 3, "O 2p": 1, "the rest": 8}}, "ground_state": {"method": "r²SCAN+rVV10", "program": "our DFT code", "energy_above_hull_meV_per_atom": 62, "magnetic_order": "none"}, "notes_on_the_results": {"notes": ["The highest energy at which Ba 5p holds most of the states is −11.58 eV, and the next band begins 3.00 eV above that."]}, "run_times": {"this_property": ["Our DFT code, r²SCAN+rVV10 single point with density of states, 2 runs (12 atoms, 72 k-points, 504-point k-mesh for the density of states): 57 to 76 s each on 16 vCPUs (Intel Xeon).", "Of these, the runs added for the analysis of the shells (methods run: r²SCAN+rVV10) used 15 vCPU-minutes.", "Of these, the runs added for the analysis of the band edges (methods run: r²SCAN+rVV10) used 20 vCPU-minutes.", "A calculation may also rest on runs that weren't added for it."]}}